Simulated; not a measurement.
{"formula": "YbNi2H6", "space_group": "P6/mmm", "property": "optical response and colour of a metal", "method": {"name": "r²SCAN", "program": "dft", "known_error": "In our tests on 21 metals, its reflectance near 633 nm missed the measured one by 4 percentage points in the median, but by 19 to 28 in copper, TiN and AuAl₂, and in an earlier test by 38 in VN."}, "notes": ["The spectrum is that of independent particles, without local fields or spin–orbit coupling. The free electrons' damping isn't calculated, but taken as 0.1 eV. The transitions between bands are smeared by 0.1 eV, and their lifetimes, which would smooth peaks and dips, are left out.", "A reflectance is a flat surface's at normal incidence, and the colour is that of its mirror reflection in daylight. They and ε are means over polarisations. The film is free-standing and has that mean ε, and the sunlight is AM1.5G. The sphere is far smaller than the wavelength, and a value for a range is a mean over photon energy. The dip is the lowest clear local minimum from 390 to 750 nm, and its place is only rough.", "The lowest plasmon is taken as the first energy at which ε₁ rises through zero with an ε₂ under 2, or under 5 if that zero is sharp. The strongest peak of energy loss can lie far higher.", "The remaining notes are on the crystal's structure and ground state.", "r²SCAN binds trivalent Yb too weakly, by about 0.6 eV for each Yb atom beyond its usual error, and divalent YbCl₂ by 0.4, in our tests against measurement. It also puts Yb's filled 4f levels too high, which narrows the gap of a compound of divalent Yb or closes it."], "caution": "Some of these results are doubtful; see the notes after them.", "values": {"unscreened_plasma_energy_of_free_electrons_eV": 2.34, "polarisation_of_plasmon_and_onset": "along c", "lowest_plasmon_eV": 1.75, "interband_onset_eV": null, "width_of_clear_window_above_plasmon_eV": 0.0, "reflectance_percent": {"450 nm": 27, "550 nm": 19, "633 nm": 20, "650 nm": 21}, "permittivity_at_633_nm": {"ε1": 2.0, "ε2": 4.1}, "dip_in_reflectance": {"wavelength_nm": 560, "reflectance_percent": 19}, "interband_ε2": {"0.5 eV": 32, "0.75 eV": 12, "1 eV": 9.5, "1.25 eV": 7.2, "1.5 eV": 5.5, "2 eV": 4.0, "3 eV": 6.8, "5 eV": 4.6}, "colour_CIELAB": {"L*": 52, "a*": 4, "b*": -11, "C*": 12}, "sunlight_absorbed_by_an_opaque_piece_percent": 60, "daylight_through_a_10_nm_film_percent": 66, "width_of_hyperbolic_range_eV": null, "absorption_of_a_small_sphere_in_water_um2_per_um3": {"400 to 700 nm": 17, "700 to 1350 nm": 19}, "mean_interband_ε2_from_800_to_2500_nm": 11}, "structure": {"cell": {"a": 4.359, "c": 4.114}, "sites": [["Yb", "1a", 0, 0, 0], ["Ni", "2d", "1/3", "2/3", 0.5], ["H", "6i", 0.5, 0, 0.2545]], "relaxed_in": "r²SCAN", "starting_structure": "a guess, made by putting other elements into another crystal's structure, and relaxing or resizing it with learned potentials"}, "ground_state": {"method": "r²SCAN", "program": "dft", "energy_above_hull_meV_per_atom": 0, "magnetic_order": "antiferromagnetic"}, "notes_on_the_results": {"notes": ["The free electrons' plasma energy is 2.34 eV (2.3 across c and 2.4 along c). The plasmon is given for light polarised along c, where the crystal conducts best. With the transitions between bands, the lowest plasmon lies at 1.75 eV, where that polarisation's ε₁ rises through zero and ε₂, with the free electrons' part, is 1.7. By axis, the lowest plasmons are: none under 8 eV (a zero at 1.50 eV is too damped) across c and 1.75 eV along c.", "Up to 8 eV, the mean ε₂ of the transitions between bands has local peaks of 6.8 at 3.0 eV, 5.8 at 5.9 eV and 5.4 at 7.4 eV. For light polarised along c, the ε₂ of the transitions between bands is already over 1 at 0.3 eV, the lowest energy that is looked at, so no onset is given. It is over 1 at the plasmon, so no clear window, in which it would stay under 1, opens there.", "At 633 nm, by axis, ε is 2.1 + 5.2i across c and 1.9 + 2.0i along c. Depending on the polarisation, it reflects 25% across c and 11% along c, a contrast of 16 points by the unrounded values.", "Between 0.5 and 5 eV, a small sphere of it in water absorbs with its most prominent peak at 1.49 eV, where its cross-section for each volume is 39 μm² per μm³ and ε is −3.3 + 1.9i for the polarisation that absorbs most. The sphere's plasmon needs ε₁ near −3.5 and a small ε₂.", "From 7.66 eV to 8 eV, the highest that is looked at, ε₁ is negative for one polarisation and positive for another, and that is the widest of several such stretches. But to count as hyperbolic it has to be larger in size than ε₂ in both, and no such range is 0.05 eV wide. Within that stretch it comes nearest at 7.96 eV, where ε is 1.5 + 3.0i across c and −2.5 + 6.2i along c.", "These are the figures of the magnetic order that is given, and can change much with that order. The plasma energy and colour can be far off if the moments are false. Correlation, which makes the electrons of a narrow f band heavier, is left out, so the real plasma energies are probably lower. Its magnetic order, with its orbitals, has less symmetry than the structure, and so adds to any difference between polarisations. Domains, or warmth, would average that part out. r²SCAN misplaces the f levels of Yb, so the transitions from or to them are unreliable.", "The order of its spins splits polarisations that the structure makes alike, so its contrast between polarisations and any hyperbolic range may owe something to that order, and aren't given as values.", "The remaining notes are on the crystal's structure and ground state.", "DFT often gives a metal weak moments that the real one lacks, so this one's may not be real.", "Spin–orbit coupling takes the ground state's density of states at the Fermi level from 0.47 to 0.58 per eV per atom."]}, "run_times": {"this_property": ["r²SCAN single point with independent-particle optics (18 atoms, 864 k-points, 81 empty bands, k·p interpolation between the k-points, spin-polarised): 24 min on 16 vCPUs (Intel Xeon)."]}}